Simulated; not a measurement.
{"formula": "AgCNH2S2", "space_group": "I-42d", "property": "electric field gradients and quadrupole couplings", "method": {"name": "r²SCAN", "program": "dft", "known_error": "In our tests on 74 crystals, 83 quadrupole couplings of various elements lay typically 10% from the measured ones, and within 25% four times in five, though small ones can be far off."}, "notes": ["The gradients are for atoms at rest. Vzz is the tensor's principal value of largest size. A coupling is the size of eQVzz/h, for the isotope's tabulated quadrupole moment Q (Stone, IAEA, INDC(NDS)-0833, 2021).", "Our tests had no ²H, and no ¹⁴N in a molecule. Where water or a CH₃, NH₃ or NH₄ group turns, a measured coupling is an average, and can be far smaller.", "The remaining notes are on the crystal's structure and ground state.", "r²SCAN puts Cu's and Ag's filled d levels too high, so such a compound's gap is typically 0.6 to 1.1 eV too narrow, and can close."], "structure": {"cell": {"a": 8.057, "c": 12.046}, "sites": [["Ag", "8c", 0, 0, 0.151], ["C", "8d", 0.369, 0.25, 0.125], ["N", "8d", 0.5327, 0.25, 0.125], ["H", "16e", 0.0975, 0.6558, 0.589], ["S", "16e", 0.1006, 0.734, 0.9509]], "relaxed_in": "r²SCAN", "starting_structure": "a calculated one from the Materials Project"}, "values": {"sites": {"Ag": {"Vzz_1e21_V_per_m2": -3.77, "asymmetry": 0.18}, "C": {"Vzz_1e21_V_per_m2": 3.16, "asymmetry": 0.01}, "N": {"Vzz_1e21_V_per_m2": -5.55, "asymmetry": 0.43, "Vzz_axis": "at 89° to the line to its nearest atom, an H", "isotope": "14N", "quadrupole_coupling_size_MHz": 2.74, "highest_NQR_line_MHz": 2.35}, "H": {"Vzz_1e21_V_per_m2": 3.26, "asymmetry": 0.16, "isotope": "2H", "quadrupole_coupling_size_MHz": 0.225, "highest_NQR_line_MHz": 0.178}, "S": {"Vzz_1e21_V_per_m2": 18.6, "asymmetry": 0.41, "isotope": "33S", "quadrupole_coupling_size_MHz": 31.2, "highest_NQR_line_MHz": 16.0}}}, "ground_state": {"method": "r²SCAN", "program": "dft", "energy_above_hull_meV_per_atom": 76, "magnetic_order": "none"}, "notes_on_the_results": {"notes": ["By Löwdin's projections, N's p orbital along the axis of Vzz holds 1.56 electrons, and the two across it 1.29 each on average. These counts move charge from anions to cations, so they compare only between sites with like neighbours, and to about 0.03 electron. In our tests such counts followed large changes of a gradient, but not always those of about 10%."]}, "run_times": {"this_property": ["r²SCAN single point with electric field gradients (28 atoms, 5×5×5 k-mesh): 32 s on 4 vCPUs (AMD EPYC).", "r²SCAN single point (28 atoms, 5×5×5 k-mesh): 41 s on 4 vCPUs (AMD EPYC).", "Together these used 4.9 vCPU-minutes."]}}